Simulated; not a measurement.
{"subject": "A step of wet etching: the Ge–Si bond of Ge(OH)–Si at a corner of a ten-atom cage cut from silicon and capped with H, as on a (111) face, with Si elsewhere, attacked in water by HO₂⁻, as an oxidant, with 3 further water molecules", "context": "The cluster is a free molecule that stands for one site of SiGe, with no lattice to hold it. The etchant is met in the SC-1 clean. Clusters and etchants are crossed systematically, so this needn't be a workable etch, and one step's rate isn't a film's etch rate.", "cluster_smiles": "[OH][Ge:1]12[SiH2][SiH]3[SiH2][SiH]([SiH2][SiH]([SiH2]3)[SiH2:2]1)[SiH2]2", "etchant_smiles": "[O-:3][OH:4]", "numbered_atoms": "1 is the centre, 2 leaves it, and 3 or an atom like it attacks, and parts from 4. Protons on N, O, S and halogens are free to move, so the names are of the starting forms.", "total_charge": -1, "method": {"search": "A learned potential (OrbMol-v2), with a correction for the solvent that we fitted to DFT, searched at random for the complexes, intermediates and saddles, with protons passing directly or by way of the other molecules. It kept only paths on which the named etchant breaks the named bond, though a water may bind the centre too, and which leave the cluster's other bonds whole. So an attack by another of the molecules, on another bond or on a capping group may be faster. Most of that search ran on a quicker network that we taught to copy the potential, which then refined the lowest. All structures are closed shells, so no path by way of radicals, or of the solid's own electrons and holes, was searched.", "structures_and_vibrations": "B3LYP-D4 in PySCF, in a C-PCM continuum of water with SMD's radii (but at least 2 Å for metals), then converged the lowest candidates, followed each saddle downhill to both its ends by relaxations in short steps, and gave the vibrations, by differences of its forces. Its basis is def2-SVP on H to F, and def2-TZVP on heavier atoms without the main groups' f functions, with diffuse functions on N, chalcogens and halogens. Every structure, vibration and energy here is from DFT or beyond. ", "energies": "Final energies are single points by PySCF, in the def2-TZVPD basis with density fitting, in SMD's continuum of water at 25 °C, with SMD18's radii for Br and I and at least 2 Å for each metal. Elements past Kr have def2's scalar-relativistic core potentials, and there is no other relativity, no spin–orbit coupling and no counterpoise correction. The second continuum is C-PCM, with 1.2 times the van der Waals radii (1.32 Å for H, and at least 2.4 Å for metals) and no surface tensions. The values in a vacuum are on the same structures. There most ions with two or more negative charges don't bind their last electrons, which only the basis holds in.", "charges_and_bond_orders": "Charges, Wiberg's bond orders (both in intrinsic atomic orbitals) and frontier levels are ωB97M-V's in SMD. Atoms are numbered by their lines in that point's own structure, and angles are in degrees.", "free_energies": "A free energy adds to each method's energy the zero-point and thermal terms of a rigid rotor and harmonic oscillator, with Grimme's free-rotor entropy for soft modes, at 1 mol/L. Each state is the lowest arrangement that was found for it, with no symmetry number or entropy of conformers, so values are for one bond. Changes of conformer and of hydrogen bonds, the moves of protons away from an intermediate's centre or within the reactants' and products' complexes, and a metal's uptake of water are all taken to be fast.", "barriers_and_rates": "The barrier is the largest rise in free energy along the path, from the separate reactants, their complex, or any intermediate that is reached before that rise's top. B3LYP-D4, with estimated thermal terms, judges which minima off the path are so reached. But where such a minimum seemed deep enough to raise the barrier, and its way in lay within about 30 kJ/mol of that top, ωB97M-V at 25 °C settles it for all methods. Every method's barrier is along the path that is lowest by ωB97M-V, which needn't be its own lowest. Rates are Eyring's, with no tunnelling or recrossing. The continuum is that of pure water at 25 °C at every temperature, which is a rough stand-in for a hot or concentrated bath, and its own entropy is counted in the energy. Bringing molecules together costs a gas's entropy here, so a barrier from the separate reactants probably grows too fast with temperature, by roughly 15 kJ/mol in 100 K, and these rates give no reliable activation energy."}, "known_errors": "These calculations missed their check against measurements, in every method. On 31 measured rates of molecules in water, ωB97M-V's barriers are 13 kJ/mol (17%) off on average, which is over a hundredfold in rate. It orders 49 of 53 clearly different pairs of molecules' rates rightly, but its differences are about as far off as the measured ones are large. Against 19 etch rates of Si, Ge and their compounds, each taken as one site's barrier, it's 27 kJ/mol (30%) off, and orders only 16 of 21 clear pairs rightly, so it doesn't predict selectivities. Its 22 activation energies are 30 kJ/mol (51%) too low on average. No molecule tested an oxidation, fluoride's attack on Si, or any bond of Si or Ge but Si–O, and nothing tested HfO₂, ZrO₂, a low-k film or any III–V compound but AlN. For bonds of Ge, ωB97M-V rightly makes SiGe slower than Si in TMAH, but with a barrier 40 kJ/mol (46%) too high. That of Ge in H₂O₂ is 57 (83%) too high, which wrongly makes it slower than Si there, though it really etches far faster. In our oxidations by peroxides, ωB97M-V is on average 14 kJ/mol (about 12% of the barrier) above CCSD(T) at 100 highest saddles whose O–O is over 1.7 Å, by up to 49, but on average level with it at 292 shorter ones. So a barrier with a long O–O is probably too high, and its choice between two mechanisms with unlike O–O lengths is unreliable. The products' complex is the lowest oxidised form that was found, which may lie further steps beyond the last saddle. In our own tests, three new searches in place of the one, with an earlier and less thorough way of following them up, moved 102 barriers by 4 kJ/mol (6%) on average, 13 of them by over 10, and by at most 26. Converging and vibrating the structures again in a triple-zeta basis on every atom moved 21 smaller cases' barriers by 1.2 kJ/mol (1.4%) on average, and by at most 4. The forces leave out the grid's response. Adding it, on a finer grid, moved 34 structures' free energies by 0.3 kJ/mol on average (0.4% of a typical barrier), and by at most 3.", "separate_reactants": {"about": "The zero of every level is the cluster alone at 1 mol/L, and the etchant together with its waters at 1 mol/L, each in the continuum. The etchant's waters are arranged as in a further search, for forms with fewer hydrogen bonds, whose softer vibrations lower the free energy. ", "cluster": {"centre": "Ge2", "centre's_charge": 0.35, "centre's_neighbours": [{"atoms": "Ge2–Si10", "group": "SiH₂(Si), which leaves", "length_ang": 2.397, "bond_order": 0.97, "charge": 0.27}, {"atoms": "Ge2–O1", "group": "OH", "length_ang": 1.847, "bond_order": 0.74, "charge": -0.88, "hydrogen_bonds_accepted": 0, "angle_from_the_leaving_atom": 105}, {"atoms": "Ge2–Si3", "group": "SiH₂(Si)", "length_ang": 2.404, "bond_order": 0.95, "charge": 0.25, "angle_from_the_leaving_atom": 110}, {"atoms": "Ge2–Si11", "group": "SiH₂(Si)", "length_ang": 2.404, "bond_order": 0.95, "charge": 0.25, "angle_from_the_leaving_atom": 110}], "highest_filled_eV": -9.034, "lowest_empty_eV": 0.162}, "etchant_with_its_waters": {"molecules": "HO₂⁻ + 3 H₂O", "highest_filled_eV": -8.871, "imaginary_modes_counted_as_real_per_cm": ["54i"]}}, "mechanism": "oxidation in several steps", "lowest_path_found": [{"point": "the reactants' complex", "molecules": "GeSi₉H₁₅O⁻ + H₂O₂ + 3 H₂O", "free_energy_at_25_C_kJ_per_mol": {"ωB97M-V": 21.7, "PBE0-D3(BJ)": 14.3, "r²SCAN-D4": 10.4, "LC-ωPBE-D3(BJ)": 21.8, "ωB97M-V in C-PCM": 16.4}, "energy_without_thermal_terms_by_ωB97M-V_kJ_per_mol": -48.4, "centre": "Ge2", "centre's_charge": 0.38, "centre's_neighbours": [{"atoms": "Ge2–Si10", "group": "SiH₂(Si), which leaves", "length_ang": 2.411, "bond_order": 0.94, "charge": 0.22}, {"atoms": "Ge2–O1", "group": "O", "length_ang": 1.79, "bond_order": 0.86, "charge": -0.93, "hydrogen_bonds_accepted": 3, "angle_from_the_leaving_atom": 111}, {"atoms": "Ge2–Si3", "group": "SiH₂(Si)", "length_ang": 2.409, "bond_order": 0.94, "charge": 0.23, "angle_from_the_leaving_atom": 109}, {"atoms": "Ge2–Si11", "group": "SiH₂(Si)", "length_ang": 2.41, "bond_order": 0.94, "charge": 0.23, "angle_from_the_leaving_atom": 108}]}, {"point": "saddle 1", "what": "Between the two ends of its descents, Si10–O12 forms.", "unstable_mode_per_cm": "31i", "that_mode_mostly_changes": ["Si10–O12"], "free_energy_at_25_C_kJ_per_mol": {"ωB97M-V": 42.8, "PBE0-D3(BJ)": 41.4, "r²SCAN-D4": 35.5, "LC-ωPBE-D3(BJ)": 47.6, "ωB97M-V in C-PCM": 37.6}, "energy_without_thermal_terms_by_ωB97M-V_kJ_per_mol": -31.0, "centre": "Ge2", "centre's_charge": 0.34, "centre's_neighbours": [{"atoms": "Ge2–Si10", "group": "SiH₂(Si), which leaves", "length_ang": 2.404, "bond_order": 0.95, "charge": 0.3}, {"atoms": "Ge2–O1", "group": "OH", "length_ang": 1.846, "bond_order": 0.74, "charge": -0.85, "hydrogen_bonds_accepted": 1, "angle_from_the_leaving_atom": 114}, {"atoms": "Ge2–Si3", "group": "SiH₂(Si)", "length_ang": 2.405, "bond_order": 0.96, "charge": 0.24, "angle_from_the_leaving_atom": 110}, {"atoms": "Ge2–Si11", "group": "SiH₂(Si)", "length_ang": 2.402, "bond_order": 0.96, "charge": 0.26, "angle_from_the_leaving_atom": 110}], "other_changing_bonds": [{"atoms": "Si10–O12", "length_ang": 2.829, "bond_order": 0.06}]}, {"point": "intermediate 1", "what": "an intermediate with the bond whole", "molecules": "GeSi₉H₁₇O₃⁻ + 3 H₂O", "free_energy_at_25_C_kJ_per_mol": {"ωB97M-V": 9.4, "PBE0-D3(BJ)": 10.9, "r²SCAN-D4": 4.5, "LC-ωPBE-D3(BJ)": 24.3, "ωB97M-V in C-PCM": -3.1}, "energy_without_thermal_terms_by_ωB97M-V_kJ_per_mol": -68.6, "centre": "Ge2", "centre's_charge": 0.25, "centre's_neighbours": [{"atoms": "Ge2–Si10", "group": "SiH₂(O)(Si), which leaves", "length_ang": 2.408, "bond_order": 0.89, "charge": 0.58}, {"atoms": "Ge2–O1", "group": "OH", "length_ang": 1.883, "bond_order": 0.67, "charge": -0.81, "hydrogen_bonds_accepted": 2, "angle_from_the_leaving_atom": 108}, {"atoms": "Ge2–Si3", "group": "SiH₂(Si)", "length_ang": 2.406, "bond_order": 0.97, "charge": 0.24, "angle_from_the_leaving_atom": 114}, {"atoms": "Ge2–Si11", "group": "SiH₂(Si)", "length_ang": 2.405, "bond_order": 0.97, "charge": 0.24, "angle_from_the_leaving_atom": 116}]}, {"point": "saddle 2", "what": "Between the two ends of its descents, Ge2–O12 forms, Ge2–Si10 breaks and O12–O13 breaks.", "unstable_mode_per_cm": "255i", "that_mode_mostly_changes": ["O12–O13", "Ge2–O12"], "free_energy_at_25_C_kJ_per_mol": {"ωB97M-V": 39.8, "PBE0-D3(BJ)": 39.9, "r²SCAN-D4": 11.4, "LC-ωPBE-D3(BJ)": 77.4, "ωB97M-V in C-PCM": 25.4}, "energy_without_thermal_terms_by_ωB97M-V_kJ_per_mol": -36.8, "centre": "Ge2", "centre's_charge": 0.15, "centre's_neighbours": [{"atoms": "Ge2–Si10", "group": "SiH₂(O)(Si), which leaves", "length_ang": 2.85, "bond_order": 0.34, "charge": 0.72}, {"atoms": "Ge2–O1", "group": "OH", "length_ang": 1.919, "bond_order": 0.65, "charge": -0.8, "hydrogen_bonds_accepted": 2, "angle_from_the_leaving_atom": 108}, {"atoms": "Ge2–Si3", "group": "SiH₂(Si)", "length_ang": 2.433, "bond_order": 0.94, "charge": 0.2, "angle_from_the_leaving_atom": 118}, {"atoms": "Ge2–Si11", "group": "SiH₂(Si)", "length_ang": 2.423, "bond_order": 0.97, "charge": 0.21, "angle_from_the_leaving_atom": 120}, {"atoms": "Ge2–O12", "group": "O(O)(Si)", "length_ang": 2.562, "bond_order": 0.16, "charge": -0.57, "hydrogen_bonds_accepted": 0, "angle_from_the_leaving_atom": 37}], "other_changing_bonds": [{"atoms": "O12–O13", "length_ang": 1.577, "bond_order": 0.87}]}, {"point": "the products' complex", "molecules": "GeSi₉H₁₅O₂⁻ + 4 H₂O", "free_energy_at_25_C_kJ_per_mol": {"ωB97M-V": -402.9, "PBE0-D3(BJ)": -383.8, "r²SCAN-D4": -401.9, "LC-ωPBE-D3(BJ)": -392.8, "ωB97M-V in C-PCM": -405.4}, "energy_without_thermal_terms_by_ωB97M-V_kJ_per_mol": -478.3, "centre": "Ge2", "centre's_charge": 0.85, "centre's_neighbours": [{"atoms": "Ge2–Si10", "group": "SiH₂(O)(Si), which leaves", "length_ang": 3.267, "bond_order": 0, "charge": 0.86}, {"atoms": "Ge2–O1", "group": "O", "length_ang": 1.756, "bond_order": 0.95, "charge": -0.96, "hydrogen_bonds_accepted": 3}, {"atoms": "Ge2–Si3", "group": "SiH₂(Si)", "length_ang": 2.407, "bond_order": 0.92, "charge": 0.22}, {"atoms": "Ge2–Si11", "group": "SiH₂(Si)", "length_ang": 2.421, "bond_order": 0.92, "charge": 0.2}, {"atoms": "Ge2–O12", "group": "O(Si)", "length_ang": 1.863, "bond_order": 0.61, "charge": -0.97, "hydrogen_bonds_accepted": 1}]}], "barrier": {"at_25_C_kJ_per_mol": {"ωB97M-V": 42.8, "PBE0-D3(BJ)": 41.4, "r²SCAN-D4": 35.5, "LC-ωPBE-D3(BJ)": 77.4, "ωB97M-V in C-PCM": 37.6}, "range_over_the_methods_kJ_per_mol": 41.9, "that_range_as_percent_of_ωB97M-V's_barrier": 98, "by_ωB97M-V_it_runs": "from the separate reactants to saddle 1", "its_parts_by_ωB97M-V_kJ_per_mol": {"energy_in_a_vacuum": -91.8, "the_continuum": 60.8, "zero_point_energy": 11.3, "thermal_enthalpy": -4.7, "minus_T_times_entropy": 67.3}, "the_same_rise_by_the_structures'_B3LYP-D4_kJ_per_mol": 40.2}, "rates": [{"celsius": 25, "barrier_by_ωB97M-V_kJ_per_mol": 42.8, "log10_of_the_rate_per_second_with_1_mol_per_L_of_etchant": {"ωB97M-V": 5.3, "PBE0-D3(BJ)": 5.5, "r²SCAN-D4": 6.6, "LC-ωPBE-D3(BJ)": -0.8, "ωB97M-V in C-PCM": 6.2}, "log10_of_the_dilute_rate_constant_from_the_separate_reactants_by_ωB97M-V_L_per_mol_s": 5.3}, {"celsius": 80, "barrier_by_ωB97M-V_kJ_per_mol": 55.2, "log10_of_the_rate_per_second_with_1_mol_per_L_of_etchant": {"ωB97M-V": 4.7, "PBE0-D3(BJ)": 4.9, "r²SCAN-D4": 5.8, "LC-ωPBE-D3(BJ)": -0.4, "ωB97M-V in C-PCM": 5.5}}], "net_reaction": {"about": "That bond's reaction with the neutral reagent, between separate molecules in the continuum with no explicit water, each at 1 mol/L but for water, which is pure. The path's own products may differ from these, as by taking up water. Against eight measured equilibria, ωB97M-V's net reactions are 28 kJ/mol (109%) too favourable for the four in which HF replaces a borate's OH, and 6 (47%) off on average for the rest.", "smiles": "OO + [OH][Ge]12[SiH2][SiH]3[SiH2][SiH]([SiH2][SiH]([SiH2]3)[SiH2]1)[SiH2]2 >> O + [OH][Ge]12[O][SiH2][SiH]3[SiH2][SiH]([SiH2][SiH]([SiH2]3)[SiH2]1)[SiH2]2", "free_energy_at_25_C_kJ_per_mol": {"ωB97M-V": -422.3, "PBE0-D3(BJ)": -400.2, "r²SCAN-D4": -414.0, "LC-ωPBE-D3(BJ)": -414.2, "ωB97M-V in C-PCM": -421.9}, "energy_without_thermal_terms_by_ωB97M-V_kJ_per_mol": -437.0}, "other_saddles_or_held_points": {"about": "These are the structures' own B3LYP-D4 energies, with no thermal terms, above the reactants' complex. None is on the paths above.", "list": [{"between": ["intermediate 1", "an intermediate with the bond broken and nothing in its place"], "is_a_saddle": true, "energy_kJ_per_mol": 8.5, "changing_bonds_ang": ["Ge–Si 3.02"]}, {"between": ["the products' complex", "an intermediate with the bond broken and nothing in its place"], "is_a_saddle": true, "energy_kJ_per_mol": 19.1, "changing_bonds_ang": ["Ge–O 2.54", "O–O 1.58"]}]}, "starts_in_the_search": 9205, "series": ["M(OH)–M′ in a ten-atom cage, as on a (111) face, in which what changes is the elements", "Ge(OH)–Si at a corner of a ten-atom cage cut from silicon and capped with H, as on a (111) face, with Si elsewhere with each etchant"], "structures_ang": {"the separate cluster": ["O -2.942 -2.052 1.758", "Ge -1.588 -1.069 0.973", "Si 0.101 -0.525 2.595", "Si 1.820 0.616 1.474", "Si 0.957 2.573 0.504", "Si -0.705 2.055 -1.072", "Si 0.202 0.664 -2.733", "Si 1.054 -1.309 -1.785", "Si 2.706 -0.764 -0.207", "Si -0.681 -2.491 -0.731", "Si -2.475 0.941 -0.003", "H -3.374 -1.546 2.464", "H -0.486 0.329 3.663", "H 0.617 -1.773 3.220", "H 2.897 0.975 2.442", "H 2.058 3.319 -0.167", "H 0.388 3.451 1.565", "H -1.208 3.313 -1.697", "H -0.845 0.329 -3.738", "H 1.299 1.386 -3.435", "H 1.649 -2.160 -2.857", "H 3.824 -0.055 -0.890", "H 3.255 -2.009 0.400", "H -1.745 -2.845 -1.709", "H -0.166 -3.744 -0.117", "H -3.544 0.594 -0.979", "H -3.068 1.797 1.060"], "the reactants' complex": ["O -1.670 -0.050 -1.924", "Ge -0.689 -0.163 -0.431", "Si -1.590 1.263 1.289", "Si -0.296 1.064 3.238", "Si -0.323 -1.163 3.981", "Si 0.579 -2.587 2.348", "Si 2.788 -1.930 1.904", "Si 2.844 0.285 1.132", "Si 1.920 1.686 2.773", "Si 1.601 0.466 -0.852", "Si -0.700 -2.431 0.385", "O -1.136 3.058 -2.345", "O -2.337 2.299 -2.621", "O -3.803 -1.585 -1.959", "O -0.336 -0.457 -4.104", "O 0.442 2.122 -4.349", "H 0.389 -1.066 -3.900", "H -1.603 2.683 0.840", "H -2.998 0.870 1.580", "H -0.840 1.947 4.311", "H -1.721 -1.573 4.291", "H 0.470 -1.278 5.238", "H 0.574 -3.989 2.860", "H 3.603 -2.049 3.146", "H 3.388 -2.835 0.882", "H 4.262 0.685 0.889", "H 2.733 1.599 4.018", "H 1.959 3.101 2.307", "H 2.190 -0.425 -1.891", "H 1.680 1.863 -1.361", "H -0.142 -3.345 -0.652", "H -2.096 -2.870 0.665", "H -2.082 1.345 -2.303", "H -4.291 -1.323 -2.753", "H -2.988 -0.990 -1.950", "H 0.229 1.151 -4.291", "H -0.853 -0.351 -3.229", "H 1.371 2.191 -4.081", "H -0.528 2.779 -3.082"], "saddle 1": ["O 2.084 0.212 -1.776", "Ge 0.959 0.343 -0.318", "Si -0.231 2.428 -0.465", "Si -1.412 2.762 1.535", "Si 0.094 2.811 3.335", "Si 1.237 0.768 3.519", "Si -0.314 -0.975 3.769", "Si -1.745 -1.051 1.910", "Si -2.914 0.983 1.820", "Si -0.582 -1.490 -0.108", "Si 2.462 0.396 1.555", "O 0.411 -2.324 -2.622", "O 1.863 -2.285 -2.816", "O -0.180 -4.812 -2.197", "O -0.620 -0.709 -4.281", "O 1.016 1.388 -3.998", "H 1.713 0.697 -2.556", "H 0.743 3.530 -0.695", "H -1.170 2.393 -1.619", "H -2.150 4.058 1.469", "H 1.070 3.921 3.148", "H -0.654 3.074 4.596", "H 2.160 0.817 4.691", "H -1.100 -0.763 5.017", "H 0.417 -2.266 3.910", "H -2.740 -2.143 2.142", "H -3.691 1.190 3.075", "H -3.883 0.971 0.688", "H 0.093 -2.792 0.107", "H -1.634 -1.542 -1.151", "H 3.455 1.484 1.339", "H 3.201 -0.894 1.638", "H 2.078 -1.399 -2.429", "H -0.157 -5.248 -3.061", "H 0.061 -3.841 -2.384", "H -0.190 -1.398 -3.628", "H -0.591 -1.122 -5.157", "H 0.477 2.177 -3.840", "H 0.363 0.651 -4.165"], "intermediate 1": ["O 1.952 -0.118 -1.749", "Ge 0.644 -0.102 -0.395", "Si -0.571 1.963 -0.621", "Si -1.935 2.258 1.263", "Si -0.576 2.357 3.175", "Si 0.577 0.333 3.467", "Si -0.948 -1.447 3.520", "Si -2.049 -1.566 1.448", "Si -3.350 0.392 1.405", "Si -0.722 -2.070 -0.640", "Si 1.968 0.004 1.610", "O 0.003 -2.486 -2.303", "O 1.442 -2.717 -2.281", "O 4.595 0.148 -1.217", "O -0.618 -0.929 -4.394", "O 1.098 1.133 -4.025", "H 1.669 0.398 -2.546", "H 0.401 3.083 -0.766", "H -1.398 1.928 -1.860", "H -2.699 3.535 1.135", "H 0.388 3.488 3.066", "H -1.429 2.617 4.370", "H 1.402 0.409 4.710", "H -1.861 -1.258 4.688", "H -0.175 -2.696 3.794", "H -3.065 -2.662 1.636", "H -4.240 0.566 2.592", "H -4.245 0.414 0.209", "H -0.210 -3.326 -0.015", "H -2.012 -2.058 -1.402", "H 2.943 1.122 1.471", "H 2.750 -1.255 1.760", "H 1.793 -1.790 -2.191", "H 3.624 0.079 -1.404", "H 4.666 0.858 -0.562", "H -0.443 -1.445 -5.195", "H -0.381 -1.532 -3.635", "H 0.430 0.428 -4.229", "H 0.582 1.942 -3.888"], "saddle 2": ["O 1.741 1.312 1.656", "Ge 0.890 0.132 0.404", "Si 2.521 -0.115 -1.384", "Si 1.515 -1.590 -2.905", "Si 1.218 -3.702 -1.924", "Si -0.049 -3.515 0.042", "Si -2.164 -2.647 -0.495", "Si -2.095 -0.596 -1.645", "Si -0.605 -0.752 -3.460", "Si -1.649 1.249 -0.251", "Si 1.018 -2.024 1.502", "O -1.253 1.101 1.421", "O -2.273 1.771 2.420", "O 0.237 1.495 3.996", "O -1.394 4.294 1.913", "O 1.167 3.872 1.094", "H 2.681 1.113 1.782", "H 3.867 -0.631 -0.986", "H 2.759 1.183 -2.085", "H 2.316 -1.737 -4.157", "H 0.533 -4.608 -2.891", "H 2.543 -4.311 -1.612", "H -0.225 -4.873 0.641", "H -2.887 -3.637 -1.347", "H -2.963 -2.491 0.755", "H -3.457 -0.446 -2.258", "H -1.215 -1.645 -4.488", "H -0.459 0.592 -4.091", "H -3.017 1.854 -0.092", "H -0.911 2.292 -1.020", "H 0.262 -1.998 2.790", "H 2.387 -2.528 1.826", "H -2.017 2.724 2.289", "H -0.663 1.549 3.622", "H 0.810 1.418 3.198", "H -1.341 4.854 2.702", "H -0.453 4.159 1.627", "H 1.417 2.926 1.283", "H 1.208 3.953 0.129"], "the products' complex": ["O 0.857 -1.322 2.396", "Ge 0.019 -0.541 1.066", "Si -1.494 -1.965 -0.150", "Si -2.457 -0.723 -1.892", "Si -3.618 1.079 -0.933", "Si -2.128 2.633 0.005", "Si -0.803 3.484 -1.732", "Si 0.505 1.780 -2.671", "Si -0.861 0.031 -3.446", "Si 2.003 0.954 -1.057", "Si -0.838 1.634 1.695", "O 1.324 -0.301 -0.243", "O 1.409 -3.828 1.870", "O 3.539 -1.116 2.171", "O 1.032 0.057 4.637", "O 2.733 -2.747 -0.359", "H 0.965 -0.460 3.775", "H -2.568 -2.462 0.754", "H -0.740 -3.136 -0.674", "H -3.429 -1.587 -2.626", "H -4.434 1.768 -1.973", "H -4.552 0.565 0.108", "H -2.911 3.751 0.610", "H -1.698 4.086 -2.760", "H 0.085 4.563 -1.216", "H 1.268 2.336 -3.828", "H -0.010 -1.117 -3.870", "H -1.600 0.503 -4.653", "H 3.238 0.452 -1.716", "H 2.392 2.044 -0.118", "H 0.282 2.524 2.106", "H -1.710 1.404 2.879", "H 1.142 -2.881 2.111", "H 2.547 -1.148 2.273", "H 3.682 -1.609 1.346", "H 1.726 0.712 4.476", "H 0.579 -4.284 1.668", "H 2.245 -1.898 -0.397", "H 2.281 -3.234 0.368"]}, "run_times": ["search by a learned potential (OrbMol-v2) plus a model of solvation (39 atoms): 1,273 s on 32 vCPUs (AMD EPYC).", "convergence of saddles, with the descents to their ends, by B3LYP-D4 in C-PCM water, in PySCF, 4 runs (39 atoms): 2,168 to 4,735 s each on 32 vCPUs (AMD EPYC).", "relaxation of the lowest candidates by B3LYP-D4 in C-PCM water, in PySCF, 3 runs (39 atoms): 1,147 to 1,892 s each on 32 vCPUs (AMD EPYC, Intel Xeon).", "vibrations by B3LYP-D4 in C-PCM water, in PySCF, 12 runs (27 to 39 atoms): 1,071 to 3,023 s each on 32 vCPUs (AMD EPYC, Intel Xeon).", "def2-TZVPD single points in PySCF, in four functionals in SMD water, and in ωB97M-V also in C-PCM and a vacuum, 7 runs (39 atoms): 1,040 to 1,629 s each on 16 vCPUs (AMD EPYC).", "search by a learned potential (OrbMol-v2) plus a model of solvation, 3 runs (12 to 28 atoms): 123 to 329 s each on 16 vCPUs (AMD EPYC, Intel Xeon).", "relaxation of the lowest candidates by B3LYP-D4 in C-PCM water, in PySCF, 2 runs (27 to 28 atoms): 99 to 503 s each on 16 vCPUs (AMD EPYC).", "relaxation of the lowest candidates by B3LYP-D4 in C-PCM water, in PySCF, 3 runs (3 to 12 atoms): 17 to 139 s each on 4 vCPUs (AMD EPYC).", "vibrations by B3LYP-D4 in C-PCM water, in PySCF, 3 runs (3 to 12 atoms): 7 to 170 s each on 4 vCPUs (AMD EPYC).", "search by a learned potential (OrbMol-v2) plus a model of solvation, 2 runs (3 to 4 atoms): 10 to 60 s each on 4 vCPUs (AMD EPYC).", "def2-TZVPD single points in PySCF, in four functionals in SMD water, and in ωB97M-V also in C-PCM and a vacuum, 2 runs (27 to 28 atoms): 669 to 857 s each on 8 vCPUs (AMD EPYC, Intel Xeon).", "def2-TZVPD single points in PySCF, in four functionals in SMD water, and in ωB97M-V also in C-PCM and a vacuum, 3 runs (3 to 12 atoms): 18 to 158 s each on 4 vCPUs (AMD EPYC, Intel Xeon)."]}